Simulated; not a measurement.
{"formula": "Sn", "space_group": "Im-3m", "property": "Mössbauer parameters", "of": {"nucleus": "119Sn"}, "method": {"name": "r²SCAN", "program": "dft", "known_error": "In our tests its isomer shifts missed 27 measured ones by 0.12 mm/s on average, and its splittings were typically a quarter off, and too large for tin(II)."}, "notes": ["The parameters are for atoms at rest. Velocities are for the γ ray of 23.87 keV.", "The isomer shift is against CaSnO₃ or SnO₂, from the density at the nucleus by a straight line that is fitted to the measured shifts of 27 sites. How well it ranks similar crystals hasn't been tested.", "The values leave out spin–orbit coupling.", "The remaining notes are on the crystal's structure and ground state.", "r²SCAN puts grey tin, the reference for Sn, about 0.1 eV per atom too far below white tin, the metal (against the real difference in Mehl et al., arXiv:2010.07168). So a metal's formation energy can be about 0.1 eV too high for each Sn atom, as our fit to measured intermetallics also finds, with a wide scatter. That changes its energy above the hull only where elemental Sn is a competing phase."], "caution": "The crystal's structure or ground state is in some doubt; see the notes after the results.", "structure": {"cell": {"a": 3.772}, "sites": [["Sn", "2a", 0, 0, 0]], "relaxed_in": "r²SCAN", "starting_structure": "a calculated one from the Materials Project"}, "values": {"sites": {"Sn": {"isomer_shift_mm_per_s": 2.86, "quadrupole_splitting_mm_per_s": 0}}}, "ground_state": {"method": "r²SCAN", "program": "dft", "energy_above_hull_meV_per_atom": 246, "magnetic_order": "none"}, "notes_on_the_results": {"notes": ["By Löwdin's projections, Sn's valence shell holds 1.67 s and 2.29 p electrons. These counts move charge from anions to cations, so they compare only between sites with like neighbours, and to about 0.03 electron. In a few test crystals an s electron was worth about +3.6 mm/s of shift, and a p electron −0.4.", "The remaining notes are on the crystal's structure and ground state.", "Another structure of this formula, a measured one (COD 9008568) in space group Fd-3m, lies 246 meV per atom below the crystal."]}, "run_times": {"this_property": ["r²SCAN single point with electric field gradients, 2 runs (1 atom): 4 s (25×25×25 k-mesh) and 5 s (34×34×34 k-mesh) on 4 vCPUs (AMD EPYC).", "r²SCAN single point (1 atom, 20×20×20 k-mesh): 3 s on 4 vCPUs (AMD EPYC).", "Together these used 48 vCPU-seconds."]}}